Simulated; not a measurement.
{"formula": "FePd3Cu2", "space_group": "Cmmm", "property": "band gap", "method": {"name": "HSE06, without phonons or spin–orbit coupling", "program": "dft", "known_error": "In our tests HSE06 closed several narrow gaps, of up to 0.3 eV, and an optical one of 0.75 eV. A zero can also be false where the real crystal has a lower symmetry."}, "notes": ["The remaining notes are on the crystal's structure and ground state.", "r²SCAN puts the magnetic metals Cr, Fe and Co too low in energy beside many of their compounds, so one that has been made can seem unstable, most of all where that element is among its competing phases.", "r²SCAN can give a metal moments that are too large, or that the real one lacks, and can choose the wrong order."], "values": {"band_gap_eV": 0.0}, "structure": {"cell": {"a": 4.27, "b": 12.807, "c": 5.897}, "sites": [["Fe", "4i", 0, 0.1626, 0], ["Pd", "4k", 0, 0, 0.2529], ["Pd", "8n", 0, 0.3317, 0.2474], ["Cu", "2b", 0.5, 0, 0], ["Cu", "2c", 0.5, 0, 0.5], ["Cu", "4j", 0, 0.1671, 0.5]], "relaxed_in": "r²SCAN", "starting_structure": "a guess, made by putting other elements into another crystal's structure, and relaxing or resizing it with learned potentials"}, "ground_state": {"method": "r²SCAN", "program": "dft", "energy_above_hull_meV_per_atom": 6, "band_gap_eV": 0.0, "magnetic_order": "ferromagnetic"}, "notes_on_the_results": {"notes": ["Neither spin has a gap at the Fermi level in HSE06."]}, "run_times": {"this_property": ["HSE06 single point with band energies (12 atoms, 135 k-points, bands at 16 k-points, spin-polarised): 2.0 min on 16 vCPUs (AMD EPYC).", "HSE06 single point (12 atoms, 135 k-points, spin-polarised): 1.7 min on 16 vCPUs (AMD EPYC).", "Together these used 60 vCPU-minutes."]}}